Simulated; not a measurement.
{"formula": "CaLa4Te5", "space_group": "I4/mmm", "property": "plasma frequency and Fermi velocity", "method": {"name": "r²SCAN+rVV10", "program": "The DFT code and BoltzTraP2 26.3.1", "known_error": "In our tests on 28 metals, its plasma frequencies missed the measured ones by 13% in the median and were mostly too high, most of all in the magnets Fe and FeSn, at 1.7 and 2.6 times the measured."}, "notes": ["BoltzTraP2 interpolated the bands from 1003 irreducible k-points. The sums over the Fermi surface are at 300 K, without spin–orbit coupling. The plasma frequency is Drude's, unscreened. All electrons are taken to have one mean free path λ, which isn't calculated. Correlations that make electrons heavier are left out."], "values": {"plasma_frequency_eV": 3.91, "rms_fermi_velocity_1e5_m_per_s": 5.8, "resistivity_times_mean_free_path_1e-16_ohm_m2": 19.5, "lowest_plasma_frequency_eV": 2.79, "highest_plasma_frequency_eV": 4.37, "resistivity_times_mean_free_path_along_best_axis_1e-16_ohm_m2": 16.0, "resistivity_times_mean_free_path_along_worst_axis_1e-16_ohm_m2": 34.9}, "structure": {"cell": {"a": 4.549, "c": 32.275}, "sites": [["Ca", "2a", 0, 0, 0], ["La", "4e", 0, 0, 0.1985], ["La", "4e", 0, 0, 0.3986], ["Te", "2b", 0, 0, 0.5], ["Te", "4e", 0, 0, 0.0972], ["Te", "4e", 0, 0, 0.2989]], "relaxed_in": "r²SCAN+rVV10", "starting_structure": "a calculated one from the Alexandria database"}, "ground_state": {"method": "r²SCAN+rVV10", "program": "dft", "energy_above_hull_meV_per_atom": 14, "magnetic_order": "none"}, "notes_on_the_results": {"notes": ["The plasma frequency is 4.37 eV in the ab plane and 2.79 along c, with a root mean square of 3.91. On their own k-mesh, these sums have 0.58 states per eV and atom at the Fermi level.", "The resistivity times λ is 16.0 × 10⁻¹⁶ Ω m² in the ab plane and 34.9 along c, with a harmonic mean of 19.5."]}, "run_times": {"this_property": ["r²SCAN+rVV10 single point with band energies, 9 runs (10 atoms, 144 k-points): from 11 s (bands at 30 k-points) to 62 s (bands at 1,003 k-points) on 16 vCPUs (AMD EPYC), summing to 4.8 min.", "BoltzTraP2, band interpolation and Boltzmann transport, 5 runs (10 atoms, 6 bands): from 4 s (30 irreducible k-points) to 12 s (1,003 irreducible k-points) on 4 vCPUs (AMD EPYC), summing to 29 s.", "Together these used 79 vCPU-minutes."]}}